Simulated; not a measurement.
{"what": "The least recoil energy that knocks H off a surface, as in sputtering and in the ion step of plasma atomic layer etching", "surface": "bare Mo(110), then modified (added H: 3 in the cell, or 3.6 per nm²)", "kick": "It's given to the H atom, along the outward normal.", "series": "Other records change the material, its ending, the modifier, its coverage, the kicked atoms or the angle.", "method": "Born–Oppenheimer molecular dynamics in plane-wave PAW DFT, with r²SCAN in VASP, a cutoff of 400 eV and no dipole correction. It has a shifted 2×2 mesh, Gaussian smearing of 0.2 eV, whose free energy it follows, and the PAW files H and Mo.", "search": "The kicked atoms are given one common velocity, and the rest start still, at 0 K. Velocity Verlet moves them on VASP's forces, with no thermostat and a time step that keeps each move under about 0.1 Å. As bonds stretch, the electrons are solved again from spin-polarised starts, and a lower state is taken. A trial near the threshold then goes back to about where that state became the lower. The energy that it still gains is added to the outward motion of the kicked atoms and their ligands. A trial ends once the leading atom has turned back, or has come clear, with whatever it carries, by 2.5 Å more than the covalent radii's sum and at least 4 Å, or by 0.8 Å less once it's over the whole slab and pulled by under 0.2 eV/Å. One that does neither in 1.6 ps or 700 steps, or that nears the slab's next image, counts as not leaving. One that is clear counts as leaving if it has energy to spare. That is its kinetic energy along the normal, less the binding that remains and the numerical drift of the total energy, of which a hot molecule, or one with atoms that weren't kicked, is charged only its rise's share. The binding comes from the slab and the fragment calculated apart, each neutral and as it stands. Kicks are tried until one that takes it off and one that doesn't lie within 6%. That assumes that a stronger kick never does less, which can fail where the atom runs into others or can take them with it. Where that seemed likely, a weaker kick was tried too.", "limits": "This is one site and one direction, and counts only the first flight. What leaves is taken to be neutral, and the electrons stay in their lowest state that was found. Their total spin is free to change, which a real flight may be too quick for, and would then cost more. There are no vibrations, which would spread the threshold, and no spin–orbit coupling, which would lower it for a heavy open-shell atom. It isn't the ion energy at which sputtering begins, since an ion passes on only part of its energy, and that has to be turned outwards.", "check_against_measurements": "Three thresholds in r²SCAN were checked against electron-beam damage. A threshold's largest part is the energy to free an atom, which was checked by 24 elements' cohesive energies, without zero-point or spin–orbit terms. In r²SCAN those are a mean of 0.36 eV (6%) off, and the differences between elements 0.51 eV (25%), of which 94% have the right sign. The three thresholds meet the marks that were set beforehand, but those differences miss theirs, of 20%, so a comparison between elemental solids is rough. Its bonds to other elements weren't checked.", "slab": "Mo₆₀H₃, over 84 Å². The slab was cut from the bulk crystal, with 5 atomic layers. The lowest 2 are held at the bulk's places. The modified layer is the lowest, in r²SCAN+rVV10 in our DFT code, of those that learned potentials proposed after 7,003 trial structures. A plasma leaves a layer that is less ordered, and often thicker. Its lattice is r²SCAN+rVV10's, from our DFT code. Its free atoms were relaxed in r²SCAN in VASP, to a largest force of 0.03 eV/Å.", "threshold_in_r²SCAN": {"eV": 3.22, "between_eV": [3.134, 3.306], "found": "as the middle of those two kicks, to within 2.7%", "the_H_leaves_just_above_it_as": "H", "ratio_to_the_frozen_removal_energy": 1.01}, "the_kicked_atoms": {"about": "In r²SCAN, before the kick. Bonds are judged by distance, up to 1.25 times the covalent radii's sum, but none is counted between a compound's cations, and only one for an H on a non-metal. Bader's charges scatter by about 0.1 e between like atoms.", "kicked_mass_Da": 1.0, "depth_of_the_H_under_the_highest_atom_Å": 0.0, "bonds_to_the_rest_Å": {"H–Mo": [1.95, 2.02, 2.02]}, "Bader_charges_e": {"the_kicked_H": -0.45, "mean_of_the_atoms_that_hold_it": {"Mo": 0.08}}}, "frozen_removal_energy": {"about": "The energy to take the kicked atoms far away with every atom frozen, theirs and the slab's, as single points on the r²SCAN structure. The slab and the free atoms are each neutral, and each the lowest that a few starting spins led to. The other methods start from r²SCAN's electronic states, and only rVV10 has long-range dispersion. Nothing relaxes, so it's more than a desorption energy.", "eV": {"r²SCAN": 3.2, "r²SCAN+rVV10": 3.24, "PBEsol": 3.28, "RPBE": 2.93}, "the_methods": "agree that it costs energy", "spread_eV": 0.34, "spread_%_of_r²SCAN's": 10.8, "moments_in_r²SCAN_μB": {"free H": 1, "the slab that is left": 0.0}}, "trials_in_r²SCAN": [{"kick_eV": 3.134, "outcome": "the H turned back", "after_fs": 47, "steps_calculated": 43, "highest_rise_Å": 2.67, "gained_by_changes_of_spin_state_eV": 0.02, "drift_of_the_total_energy_%_of_the_kick": -0.3}, {"kick_eV": 3.306, "outcome": "H leaves", "after_fs": 23, "steps_calculated": 35, "highest_rise_Å": 2.78, "kinetic_energy_along_the_normal_eV": 0.16, "binding_that_remains_eV": 0.09, "spare_eV": 0.08, "gained_by_changes_of_spin_state_eV": 0.02, "drift_of_the_total_energy_%_of_the_kick": -0.2}, {"kick_eV": 4.779, "outcome": "H leaves", "after_fs": 12, "steps_calculated": 34, "highest_rise_Å": 2.76, "kinetic_energy_along_the_normal_eV": 1.65, "binding_that_remains_eV": 0.09, "spare_eV": 1.57, "gained_by_changes_of_spin_state_eV": 0.03, "drift_of_the_total_energy_%_of_the_kick": -0.1}], "the_slowest_flight_that_left": {"about": "In r²SCAN, after the kick of 3.306 eV. The rise, the kinetic energy and the pull are along the normal, for the centre of mass of the kicked atoms with any ligands that hung on them, less any that have broken away. Their moment is that within the PAW spheres, which hold only part of it.", "columns": ["fs", "rise_Å", "kinetic_energy_eV", "the_cell's_potential_energy_eV", "pull_back_eV_per_Å", "moment_μB"], "rows": [[2.19, 0.54, 2.82, 0.49, 1.61, 0.0], [4.71, 1.07, 1.83, 1.47, 1.95, 0.0], [7.39, 1.5, 1.02, 2.26, 1.71, 0.0], [11.99, 2.02, 0.44, 2.83, 0.68, 0.3], [18.72, 2.53, 0.21, 3.06, 0.28, 0.35]], "hardest_pull_eV_per_Å": 1.96, "at_a_rise_of_Å": 0.98, "as_H_comes_clear": {"angle_from_the_normal_deg": 19, "kinetic_energy_of_its_sideways_motion_eV": 0.02, "kinetic_energy_of_the_slab_eV": 0.01, "largest_move_of_an_atom_of_the_slab_Å": 0.05}}, "least_energy_of_a_particle_that_could_give_the_kick": {"about": "By the kinematics of one elastic head-on collision, from the r²SCAN threshold. They hold only for one direct hit from behind the atom, as by an electron that has crossed a thin foil, and aren't thresholds for a plasma's ions.", "an_ion_eV": {"He": 5.01, "Ne": 17.8, "Ar": 33.5, "Kr": 68.5, "Xe": 106.0}, "an_electron_keV": 1.48}, "tests_of_the_method": {"The frozen removal energy in r²SCAN on a shifted 4×4 mesh": {"eV": 3.18, "difference_eV": -0.02, "difference_%": -0.5}}, "structure": {"about": "In Å, with atoms counted from 0.", "cell": [[10.428, 0.0, 0.0], [-3.792, 8.044, 0.0], [0.0, 0.0, 23.9]], "symbols": ["Mo", "Mo", "Mo", "Mo", "Mo", "Mo", "Mo", "Mo", "Mo", "Mo", "Mo", "Mo", "Mo", "Mo", "Mo", "Mo", "Mo", "Mo", "Mo", "Mo", "Mo", "Mo", "Mo", "Mo", "Mo", "Mo", "Mo", "Mo", "Mo", "Mo", "Mo", "Mo", "Mo", "Mo", "Mo", "Mo", "H", "Mo", "Mo", "Mo", "Mo", "Mo", "Mo", "Mo", "Mo", "Mo", "Mo", "Mo", "Mo", "H", "Mo", "Mo", "Mo", "Mo", "Mo", "Mo", "Mo", "Mo", "Mo", "Mo", "Mo", "Mo", "H"], "positions": [[-0.474, 4.692, 2.0], [0.0, 7.373, 2.0], [1.422, 0.67, 2.0], [1.896, 3.352, 2.0], [2.37, 6.033, 2.0], [4.266, 2.011, 2.0], [4.74, 4.692, 2.0], [5.214, 7.373, 2.0], [6.636, 0.67, 2.0], [7.11, 3.352, 2.0], [-2.844, 6.033, 2.0], [-0.948, 2.011, 2.0], [0.948, 5.362, 4.223], [5.214, 0.0, 4.223], [2.844, 1.341, 4.223], [3.318, 4.022, 4.223], [3.792, 6.703, 4.223], [5.688, 2.681, 4.223], [6.162, 5.362, 4.223], [0.0, 0.0, 4.223], [8.058, 1.341, 4.223], [-1.896, 4.022, 4.223], [-1.422, 6.703, 4.223], [0.474, 2.681, 4.223], [2.369, 6.034, 6.445], [6.638, 0.67, 6.449], [4.266, 2.01, 6.444], [4.739, 4.692, 6.449], [3.794, 6.701, 8.696], [8.064, 1.333, 8.671], [5.684, 2.678, 8.695], [6.163, 5.363, 8.689], [5.201, 7.398, 10.822], [-0.95, 1.983, 10.827], [7.116, 3.326, 10.786], [-2.819, 6.018, 10.828], [-4.533, 5.925, 11.901], [7.109, 3.352, 6.445], [11.378, -2.011, 6.449], [9.005, -0.671, 6.444], [9.479, 2.011, 6.449], [8.534, 4.02, 8.696], [12.804, -1.348, 8.671], [10.424, -0.003, 8.695], [10.903, 2.682, 8.689], [9.941, 4.717, 10.822], [3.789, -0.698, 10.827], [11.856, 0.645, 10.786], [1.921, 3.337, 10.828], [0.206, 3.244, 11.901], [8.057, 8.715, 6.445], [12.326, 3.352, 6.449], [9.953, 4.692, 6.444], [10.427, 7.373, 6.449], [9.482, 9.382, 8.696], [13.752, 4.015, 8.671], [11.372, 5.359, 8.695], [11.851, 8.045, 8.689], [10.889, 10.08, 10.822], [4.737, 4.664, 10.827], [12.804, 6.008, 10.786], [2.868, 8.7, 10.828], [1.154, 8.607, 11.901]], "held_atoms": [0, 1, 2, 3, 4, 5, 6, 7, 8, 9, 10, 11, 12, 13, 14, 15, 16, 17, 18, 19, 20, 21, 22, 23], "kicked_atoms": [36], "direction_of_the_kick": [0, 0, 1], "moves_of_over_0.2_Å_by_the_end_of_the_trial_at_3.306_eV": {"H 36": [-0.15, 0.29, 2.78]}}, "run_times": ["r²SCAN relaxation in VASP (63 atoms): 583 s on 32 vCPUs (Intel Xeon).", "single point in VASP (r²SCAN), 6 runs (62 to 63 atoms): 323 to 895 s each on 32 vCPUs (AMD EPYC, Intel Xeon).", "single points of a free atom or molecule in VASP, in several spin states (r²SCAN) (1 atoms): 19 s on 16 vCPUs (Intel Xeon).", "a leg of a r²SCAN trajectory in VASP, 3 runs (63 atoms): 2,547 to 4,402 s each on 32 vCPUs (AMD EPYC).", "single points in VASP (r²SCAN, r²SCAN+rVV10, PBEsol, RPBE), 2 runs (62 to 63 atoms): 219 to 271 s each on 32 vCPUs (AMD EPYC).", "single points of a free atom or molecule in VASP, in several spin states (r²SCAN, r²SCAN+rVV10, PBEsol, RPBE) (1 atoms): 44 s on 16 vCPUs (Intel Xeon).", "r²SCAN single point in VASP, with Bader's charges by critic2 (63 atoms): 117 s on 32 vCPUs (AMD EPYC)."]}